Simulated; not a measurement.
{"formula": "MoNi4", "space_group": "I4/m", "property": "Raman spectrum", "method": {"name": "harmonic modes at Γ, from force constants by perturbation theory in r²SCAN", "program": "The DFT code, with our own scripts for the modes and their symmetries", "known_error": "In our tests on 8 metals, half of 23 measured Raman lines were met within 2.1%, but three were 13 to 15% off."}, "notes": ["The lines' areas aren't calculated.", "The k-points can move a metal's low modes far: in our tests a denser mesh raised one by half in one metal, and made a large imaginary one real in another."], "caution": "Some of these results are doubtful; see the notes after them.", "structure": {"cell": {"a": 5.673, "c": 3.52}, "sites": [["Mo", "2a", 0, 0, 0], ["Ni", "8h", 0.1988, 0.4008, 0]], "relaxed_in": "r²SCAN", "starting_structure": "a measured one from the Crystallography Open Database"}, "values": {"lines_allowed_by_symmetry": 5, "strongest_line_cm-1": null, "strongest_line_percent_of_area": null, "strongest_line_efficiency_1e-9_per_cm_per_sr": null, "total_efficiency_1e-9_per_cm_per_sr": null, "lines": [{"frequency_cm-1": 214, "symmetry": "Ag", "kinetic_energy_and_motion": "Ni 100%"}, {"frequency_cm-1": 215, "symmetry": "Bg", "kinetic_energy_and_motion": "Ni 100%"}, {"frequency_cm-1": 239, "symmetry": "Eg", "kinetic_energy_and_motion": "Ni 100%"}, {"frequency_cm-1": 261, "symmetry": "Bg", "kinetic_energy_and_motion": "Ni 100%"}, {"frequency_cm-1": 261, "symmetry": "Ag", "kinetic_energy_and_motion": "Ni 100%"}], "optical_modes_by_where_symmetry_allows_them": {"Raman": "2Ag + 2Bg + Eg", "infrared": "Au + 2Eu", "neither Raman nor infrared": "Bu"}}, "ground_state": {"method": "r²SCAN", "program": "dft", "energy_above_hull_meV_per_atom": 6, "magnetic_order": "none"}, "notes_on_the_results": {"notes": ["In r²SCAN the crystal has no gap, so any laser would be in resonance.", "A separate calculation of its harmonic spectrum, by frozen waves, found no imaginary mode at its own wavevectors."]}, "run_times": {"this_property": ["r²SCAN DFPT Γ-point phonons with their ground state (5 atoms, 1,440 k-points): 4.3 min on 16 vCPUs (AMD EPYC)."]}}